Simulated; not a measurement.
{"formula": "TiAl3", "space_group": "I4/mmm", "property": "dilute substitutional solute", "of": {"solute": "Zr"}, "method": {"name": "r²SCAN supercell, relaxed in a fixed cell and corrected for its strain", "program": "dft", "known_error": "In pure non-magnetic metals, plain r²SCAN missed 22 measured heats of solution by 0.13 eV on average and up to 0.5, 32 changes of volume by 0.6 Å³ and up to 3.8, with transition metals' the worst, and 18 bindings with a vacancy by 0.07 eV and up to 0.2, and all three heats at saturation were 0.3 to 0.7 eV too high; no compound was checked."}, "notes": ["One atom of Zr took the place of one of Ti or Al in a supercell of 80 atoms that repeats every 8.6 Å, and the atoms were relaxed in the fixed cell. Each of seven unlike sites was calculated.", "An element's sites are numbered in the order in which the structure lists them."], "values": {"replaces": "Ti", "site": ["Ti", "4e", 0, 0, 0.3135], "heat_of_solution_from_its_element_eV": -1.91, "chemical_potential_of_the_replaced_atom_for_that_heat_from_its_element_eV": -1.75, "heat_of_solution_at_saturation_eV": 0.19, "change_of_volume_Å3_per_solute_atom": 7.2}, "structure": {"cell": {"a": 3.853, "c": 33.607}, "sites": [["Ti", "4e", 0, 0, 0.0583], ["Ti", "4e", 0, 0, 0.3135], ["Al", "4c", 0, 0.5, 0], ["Al", "4d", 0, 0.5, 0.25], ["Al", "4e", 0, 0, 0.1873], ["Al", "4e", 0, 0, 0.4377], ["Al", "8g", 0, 0.5, 0.1236]], "relaxed_in": "r²SCAN", "starting_structure": "a calculated one from the Materials Cloud three-dimensional crystals database, as copied in the data set Massive Atomic Diversity"}, "ground_state": {"method": "r²SCAN", "program": "dft", "energy_above_hull_meV_per_atom": 0, "magnetic_order": "none"}, "notes_on_the_results": {"notes": ["Its heat of solution on Ti2 is −1.91 eV, counted from ω-Zr (space group P6/mmm, lower in r²SCAN than its usual form), so dissolving it gives off heat. That is for the growth of the host that favours the solute most, with a chemical potential, counted from the element at 0 K, of −1.75 eV for Ti, in equilibrium with elemental Al. The heat would be −1.88 eV on Ti1, 0.15 eV on Al3, 0.20 eV on Al4, 0.96 eV on Al5, 1.16 eV on Al2 and 1.60 eV on Al1, in the growth that favours each. So those differences needn't be site preferences. The Zr prefers the site of Ti2 to that of Al3 by 2.41 eV where the host is grown poorest in Ti, and the site of Ti2 to that of Al3 by 1.04 eV where it is poorest in Al. At saturation the heat on Ti2 is 0.19 eV, with chemical potentials, counted from the elements at 0 K, of −2.10 eV for Zr and −1.75 eV for Ti, in equilibrium with solid ZrAl₃ from the Materials Project. The higher the heat at saturation, the less dissolves.", "With the Zr on Ti2, relaxing moves the nearest atoms: 12 Al by 0.04 Å outwards. The Zr stays on the site, and as nearest neighbours has 12 Al at 2.78 to 2.92 Å. By the cell's stress and the host's bulk modulus, each atom of Zr would swell the crystal by 7.2 Å³, or 46% of a mean atom's volume. The Zr has next to no moment.", "On Ti1 the Zr would change the volume by +7.2 Å³, and has 12 Al at 2.78 to 2.95 Å. On Al3 it would change the volume by +9.2 Å³, and has 4 Ti at 2.85 Å and 8 Al at 2.90 Å. On Al4 it would change the volume by +10.4 Å³, and has 8 Al at 2.81 to 2.92 Å and 4 Ti at 2.85 Å. On Al5 it would change the volume by +11.4 Å³, and has 8 Al at 2.82 to 2.93 Å and 4 Ti at 2.89 to 2.96 Å.", "No site between the atoms was calculated. Each cell was relaxed again after the Zr had been pushed 0.3 Å off its place, so that no symmetry could hold it. That gained no more than 0.02 eV. A lower form may still have been missed. Zero-point motion and the entropy of vibrations are left out."]}, "run_times": {"this_property": ["Choice of a supercell: 3 s on 16 vCPUs (AMD EPYC).", "r²SCAN single point, 17 runs: from 40 s (16 atoms, 700 k-points) to 8.6 min (80 atoms, 140 k-points, spin-polarised) on 16 vCPUs (AMD EPYC), summing to 52 min.", "r²SCAN relaxation in a fixed cell, 22 runs (80 atoms, 18 k-points): from 44 s (4 steps) to 3.5 min (spin-polarised, 5 steps) on 16 vCPUs (AMD EPYC), summing to 28 min.", "Together these used 21 vCPU-hours.", "Its runs, timed or not, include those on the perfect crystal, but not any shared ones behind its elements' energies and its competing phases."]}}